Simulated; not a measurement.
{"formula": "IrSbTe", "space_group": "P2_13", "property": "Seebeck coefficient against doping and temperature", "of": {"carriers": "holes"}, "method": {"name": "Boltzmann equation at a constant relaxation time, on r²SCAN's bands with spin–orbit coupling", "program": "The DFT code and BoltzTraP2 26.3.1", "known_error": "In our tests on 18 doped crystals with gaps under 1 eV in r²SCAN, it missed 76 measured coefficients by 24 μV/K in the median, and nine in ten by under 100."}, "notes": ["BoltzTraP2 interpolated the bands from 195 k-points that symmetry leaves distinct, and misses further points near the edges by about 2 meV.", "Each mass is that of one parabolic band with as many holes and the same conductivity or Seebeck coefficient. Those are of the holes alone, and count the undoped crystal's own among them.", "While one sign of carrier conducts, the coefficient depends on how the relaxation time changes with energy, and not on its length. The second set of values has scattering in proportion to the density of states, which in doped crystals missed measurements by more, nearly always falling short, and sometimes had the wrong sign.", "The highest power factor is sought among the dopings of 10¹⁷ to 10²¹ per cm³ that give the coefficient the carriers' own sign, and leave the Fermi level within 0.5 eV of the gap.", "Doping only moves the Fermi level in the static crystal's bands, which is crude at 10²¹ per cm³. Phonon drag and polarons are left out, and whether the crystal can be so doped or so heated isn't calculated."], "caution": "Some of these results are doubtful; see the notes after them.", "values": {"net_doping_per_cm3": [1e+18, 1e+19, 1e+20, 1e+21], "seebeck_coefficient_microvolt_per_K": {"300 K": [559, 364, 190, 69], "600 K": [676, 479, 286, 116], "900 K": [464, 526, 336, 149]}, "seebeck_coefficient_with_scattering_by_density_of_states_microvolt_per_K": {"300 K": [465, 271, 102, 9], "600 K": [580, 384, 194, 48], "900 K": [138, 435, 256, 84]}, "conductivity_over_relaxation_time_1e18_per_ohm_m_s": {"300 K": [0.076, 0.75, 7.1, 52], "600 K": [0.057, 0.57, 5.5, 42], "900 K": [0.074, 0.43, 4.1, 34]}, "undoped_seebeck_coefficient_microvolt_per_K": {"600 K": 369, "900 K": 200}, "undoped_seebeck_coefficient_with_scattering_by_density_of_states_microvolt_per_K": {"600 K": -146, "900 K": -162}, "undoped_conductivity_over_relaxation_time_1e18_per_ohm_m_s": {"600 K": 0.0018, "900 K": 0.056}, "undoped_carriers_of_each_sign_per_cm3": {"600 K": 2.1e+16, "900 K": 8.2e+17}, "fermi_level_below_the_valence_band_top_eV": {"300 K": [-0.1, -0.04, 0.04, 0.16], "600 K": [-0.27, -0.15, -0.03, 0.13], "900 K": [-0.45, -0.3, -0.12, 0.09]}, "conductivity_mass_in_electron_masses": {"300 K": [0.37, 0.37, 0.39, 0.54], "600 K": [0.5, 0.5, 0.52, 0.67], "900 K": [0.67, 0.67, 0.68, 0.83]}, "seebeck_mass_in_electron_masses": {"300 K": [1.7, 1.7, 1.9, 2.4], "600 K": [2.1, 2.1, 2.1, 2.2], "900 K": [2.1, 2.1, 2.1, 2.0]}, "highest_power_factor_over_relaxation_time_1e10_W_per_m_K2_s": {"300 K": 31, "600 K": 64, "900 K": 79}, "doping_at_that_power_factor_per_cm3": {"300 K": 4e+20, "600 K": 5e+20, "900 K": 7e+20}, "seebeck_coefficient_at_that_power_factor_microvolt_per_K": {"300 K": 116, "600 K": 166, "900 K": 182}, "gap_of_these_bands_eV": 0.88}, "structure": {"cell": {"a": 6.448}, "sites": [["Ir", "4a", 0.0021, 0.0021, 0.0021], ["Sb", "4a", 0.6268, 0.6268, 0.6268], ["Te", "4a", 0.3749, 0.3749, 0.3749]], "relaxed_in": "r²SCAN", "starting_structure": "a calculated one from the Materials Project"}, "ground_state": {"method": "r²SCAN", "program": "dft", "energy_above_hull_meV_per_atom": 0, "magnetic_order": "none"}, "notes_on_the_results": {"notes": ["The undoped crystal's own electrons and holes change the coefficient by 10 μV/K or more up to 10¹⁸ per cm³ at 900 K, and the second set's often at heavier doping and lower temperature too. Those values hang on the gap, and on giving electrons and holes the same relaxation time. r²SCAN usually makes a gap too narrow. HSE06 gives these bands a gap of 1.22 eV.", "The bands have a gap of 0.88 eV, against a gap of 0.92 eV without spin–orbit coupling.", "Within 0.3 eV of their top, the valence bands have maxima at a point near k = (0.35, 0, 0.33) (12 valleys, in one spin–orbit branch), at a point near k = (0.35, 0, 0.33) (12 valleys, in one spin–orbit branch, 0.05 eV lower), at a point near k = (0.27, 0, 0) (6 valleys, in one spin–orbit branch, 0.11 eV lower), at a point near k = (0.25, 0, 0) (6 valleys, in one spin–orbit branch, 0.19 eV lower) and further off at other points. Here k is in the reciprocal axes of the conventional cell. Valleys with a barrier of under 15 meV between them count as one. Where the coupling parts the spins, a valley that is named for a point may lie beside it.", "The undoped values hang on the gap, and the coefficient above all on the assumption that electrons and holes have the same relaxation time. At 600 and 900 K the two sets disagree even in its sign, so the bands alone don't settle it. At 600 K they hold only for a perfect crystal, since a real one's defects can outnumber so few carriers. At 300 K the gap is too wide for the sums to give them.", "The remaining notes are on the crystal's structure and ground state.", "Without spin–orbit coupling, a narrow gap in r²SCAN of a compound of Sb, Te, Hg or Tl can be too wide as well as too narrow."]}, "run_times": {"this_property": ["r²SCAN+SOC single point with band energies, 3 runs (12 atoms, 32 k-points): from 21 s (bands at 15 k-points) to 71 s (bands at 129 k-points) on 16 vCPUs (AMD EPYC), summing to 2.7 min.", "BoltzTraP2, band interpolation and Boltzmann transport (12 atoms, 20 bands, 195 irreducible k-points): 5 s on 4 vCPUs (Intel Xeon).", "BoltzTraP2, band interpolation and search for valleys (12 atoms, 20 bands, 195 irreducible k-points): 2 s on 4 vCPUs (Intel Xeon).", "Together these used 44 vCPU-minutes."]}}